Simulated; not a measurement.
{"material": "amorphous As₂₃Ge₁₁Se₆₆", "nominal_atomic_percent": {"As": 23.0, "Ge": 11.0, "Se": 66.0}, "how_its_cells_were_made": "A learned potential (a NEP) cooled 6 melts of about 100 atoms (starting temperature 1200 K) at 0.7 K/ps, under 0.3 GPa, and another, PET-MAD, annealed them. VASP, in r²SCAN+rVV10 without spin, then relaxed each glass's atoms and volume at 0 K. The melts were cooled under a load, which was chosen to bring six trial glasses near their measured densities. So fast a quench leaves more disorder than a real glass has, and the composition may really crystallise or unmix.", "cell": "Number 4 of 6. One cell's values scatter about the glass's.", "atoms_in_the_cell": {"As": 24, "Ge": 11, "Se": 68}, "structure": {"method": "A learned potential's quench, last relaxed in r²SCAN+rVV10 by our DFT code.", "cubic_cell_side_angstrom": 14.561, "positions_angstrom": {"As": [[14.26, 9.57, 8.08], [7.04, 1.9, 0.13], [11.09, 0.36, 10.86], [3.72, 0.95, 8.16], [12.54, 8.66, 14.36], [14.12, 2.11, 11.98], [8.23, 9.36, 1.67], [9.34, 7.82, 9.89], [13.17, 4.14, 6.25], [9.87, 9.5, 12.83], [2.62, 13.81, 10.91], [10.95, 6.05, 4.11], [5.67, 10.29, 12.63], [1.03, 14.05, 14.0], [2.21, 1.24, 3.42], [1.94, 11.95, 4.04], [11.18, 5.6, 13.68], [9.35, 3.02, 11.95], [11.97, 12.33, 3.49], [9.59, 3.88, 4.06], [7.12, 3.22, 7.3], [1.92, 12.56, 7.46], [8.49, 9.81, 7.3], [2.98, 8.16, 11.25]], "Ge": [[6.62, 9.97, 4.68], [2.77, 9.81, 5.11], [3.63, 12.01, 14.49], [1.92, 6.85, 9.37], [14.53, 8.87, 3.07], [2.24, 3.54, 1.31], [9.92, 5.18, 7.41], [3.92, 4.88, 7.4], [9.98, 0.59, 3.21], [2.97, 6.41, 13.91], [11.49, 11.35, 9.98]], "Se": [[1.23, 7.96, 4.85], [1.62, 0.8, 9.33], [3.02, 10.38, 7.42], [7.07, 3.8, 12.08], [4.74, 14.04, 9.8], [5.7, 2.61, 5.46], [7.27, 8.29, 8.75], [2.88, 0.64, 12.92], [11.48, 13.47, 8.95], [5.31, 12.67, 12.88], [13.06, 4.45, 0.15], [4.04, 2.32, 2.27], [7.79, 5.34, 6.37], [7.16, 6.24, 2.7], [8.5, 7.61, 12.13], [3.44, 13.97, 6.25], [1.52, 11.77, 13.4], [0.78, 10.92, 2.23], [1.62, 3.05, 5.12], [0.22, 12.18, 5.82], [7.02, 14.23, 1.04], [12.51, 7.2, 12.43], [11.0, 3.13, 6.74], [11.88, 9.92, 8.1], [14.3, 7.49, 1.09], [9.37, 11.1, 11.04], [8.8, 4.7, 1.88], [13.2, 10.77, 11.53], [4.73, 8.53, 4.54], [5.92, 1.82, 12.55], [6.76, 7.56, 0.83], [0.53, 2.01, 1.85], [10.5, 14.52, 5.47], [10.74, 7.33, 0.77], [1.97, 4.63, 10.15], [3.66, 6.71, 1.6], [10.11, 12.25, 5.02], [3.45, 13.21, 1.85], [6.84, 11.1, 2.61], [12.72, 2.25, 13.96], [1.91, 5.49, 2.6], [4.46, 9.79, 0.07], [11.19, 6.89, 6.45], [7.58, 0.5, 3.15], [8.41, 10.77, 14.27], [5.54, 4.04, 8.91], [4.6, 4.65, 5.13], [6.73, 11.33, 6.62], [14.21, 7.38, 9.16], [11.36, 10.25, 2.44], [14.15, 1.99, 5.78], [3.51, 7.21, 7.66], [2.43, 4.12, 13.58], [0.37, 10.97, 9.97], [13.11, 5.06, 3.98], [9.33, 1.63, 13.89], [9.03, 1.39, 10.16], [3.9, 10.26, 10.83], [1.43, 8.06, 13.07], [8.51, 8.63, 5.16], [11.18, 2.58, 2.83], [9.74, 5.41, 9.75], [12.41, 9.05, 4.15], [4.67, 6.81, 12.25], [1.85, 3.8, 7.85], [10.98, 13.62, 1.7], [12.53, 2.19, 10.17], [14.09, 14.27, 12.06]]}}, "density": {"method": "The volume that VASP's r²SCAN+rVV10 gave after the learned potential's quench.", "known_error": "It was about 4% under the measured density in 32 chalcogenide glasses and films.", "g_per_cm3": 4.28}, "thermal_conductivity": {"method": "Calculated by the harmonic theory of Allen and Feldman, in r²SCAN+rVV10 without spin, by our plane-wave PAW DFT code. That relaxed the cell's atoms again at its volume, to 0.003 eV/Å, and found its force constants by perturbation theory, at 300 eV and Γ. They were interpolated to 4×4×4 wavevectors, with the long-ranged forces of the Born charges. A mode's diffusivity sums its couplings to the others by the heat flux, and we gave that sum's delta function a Gaussian's standard deviation of 0.38 meV, which is four spacings of the lower half of the modes. The modes have Bose–Einstein statistics, and the structure is frozen at every temperature. Anharmonicity, the long free paths of sound waves, any electrons' heat and a film's interfaces are left out.", "known_error": "It usually reads low, and it failed its check on changes. For about 35 chalcogenide glasses and films at room temperature, it gave a median of about 0.75 of the measured value, and 0.6 to 1.15 for eight in ten. Most bulk selenides read about 0.7, as did Ge₂Sb₂Te₅, the best-measured film, while one laboratory's films and two Te-rich glasses mostly read high. It followed the changes among bulk Ge–Ga–Se glasses, but among like tellurides it did worse than assuming none. Other temperatures are unchecked, and many such glasses soften or crystallise below 600 K.", "at_300_k_w_per_m_k": 0.139, "along_x_y_and_z_at_300_k_w_per_m_k": [0.133, 0.134, 0.152], "by_temperature_w_per_m_k": {"100 K": 0.125, "150 K": 0.133, "200 K": 0.137, "250 K": 0.138, "300 K": 0.139, "400 K": 0.14, "500 K": 0.141, "600 K": 0.141}}, "dielectric_response": {"method": "Perturbation theory in r²SCAN+rVV10 by our DFT code, on one shifted k-point, with the ions' part from the harmonic modes at Γ. One soft mode can dominate that part in a cell.", "known_error": "These weren't checked against measurements, and defect levels in a quenched cell's gap can inflate them. In 99 chalcogenide cells the electronic constant was a median 6% above that of a method in VASP, and the static one 9%.", "electronic_dielectric_constant": 7.31, "static_dielectric_constant": 10.7, "mean_born_charges_e": {"As": 1.72, "Ge": 2.42, "Se": -1.0}}, "run_times": ["r²SCAN+rVV10 relaxation, perturbation theory with a field and Allen–Feldman sums in our DFT code (103 atoms): 1,100 s on 16 vCPUs (AMD EPYC)."]}